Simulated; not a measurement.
{"formula": "RbNaMnCl6", "space_group": "P312", "property": "refractive index and optical absorption", "method": {"name": "r²SCAN+U+rVV10 by independent particles, moved to HSE06's gap, without excitons, local fields, phonons or spin–orbit coupling", "program": "dft", "known_error": "We have no test on magnets, and in our tests on 54 other crystals with direct gaps over 1.2 eV, it missed the refractive index measured below the gap by 3% on average."}, "notes": ["In a magnet one shift for all transitions is crude, and those within an ion's own shell, which colour many such crystals, are missing.", "The onsets share the error of HSE06's gap. In our tests on 44 magnetic insulators of 3d metals, HSE06 missed the measured gap, mostly an edge of absorption, by 0.7 eV on average, and was usually too wide.", "Coordinates of k are in the reciprocal axes of the conventional cell.", "The remaining notes are on the crystal's structure and ground state.", "In our tests on five chlorides and bromides, the gap in r²SCAN with a U was up to 1.5 eV too narrow.", "r²SCAN+U+rVV10 can choose the wrong magnetic order, or give one to a crystal that really has none."], "caution": "The crystal's structure or ground state is in some doubt; see the notes after the results.", "values": {"refractive_index_at_long_wavelengths": 1.82, "electronic_permittivity": 3.3, "refractive_index_at_589_nm": 1.97, "refractive_index_at_589_nm_by_polarisation": {"across c": 1.97, "along c": 1.95}, "birefringence_at_long_wavelengths": 0.01, "birefringence_at_589_nm": 0.022, "abbe_number": null, "onset_of_direct_absorption_at_1_per_μm_eV": 2.49, "onset_above_band_gap_eV": 0.1, "onset_of_direct_absorption_at_10_per_μm_eV": 2.81, "direct_absorption_at_589_nm_per_μm": 0, "efficiency_of_an_ideal_solar_cell_0.5_μm_thick_by_direct_absorption_percent": 11.8}, "structure": {"cell": {"a": 6.685, "c": 6.805}, "sites": [["Rb", "1a", 0, 0, 0], ["Na", "1d", "1/3", "2/3", 0.5], ["Mn", "1f", "2/3", "1/3", 0.5], ["Cl", "6l", 0.3932, 0.0498, 0.6965]], "relaxed_in": "r²SCAN+U+rVV10 (U = 1.7 eV on Mn)", "starting_structure": "a calculated one from the Alexandria database"}, "ground_state": {"method": "r²SCAN+U+rVV10", "program": "dft", "energy_above_hull_meV_per_atom": 81, "magnetic_order": "ferromagnetic", "kind_of_order_is_decided_in_this_method": false}, "notes_on_the_results": {"notes": ["Every transition is moved up by 0.99 eV, which makes the least direct gap 2.47 eV, as in HSE06. The band gap in HSE06 is 2.39 eV, and without a phonon or the flip of a spin nothing is absorbed between the two.", "The transition across r²SCAN+U+rVV10's least direct gap, at a point near k = (0.61, −0.28, 0.11), is forbidden or nearly so: its Kane energy 2|p|²/m is under 0.01 eV. The first transition at that point whose mean Kane energy is 1 eV or more lies 2.28 eV higher.", "The polarisations' onsets lie close together: their spread, from where one reaches 1 per μm to where all do, is 0.03 eV.", "Up to 9 eV, the mean ε₂, smoothed by 0.1 eV, has peaks of 2.7 at 3.0 eV, 10 at 4.9 eV, 3.1 at 7.0 eV and 0.66 at 8.6 eV.", "The mean index rises by 0.2810 from 656 to 486 nm, for an Abbe number of 3.4, which doesn't count, since the crystal absorbs at or near those wavelengths.", "Sunlight (AM1.5G) offers 7.6 mA/cm² above the band gap of 2.39 eV, of which a film 500 nm thick on a mirror, with no reflection at its front, absorbs 6.1 by direct transitions. With only the radiative loss of a perfect absorber with that gap, a film's efficiency would be 11.8%.", "The remaining notes are on the crystal's structure and ground state.", "The magnetic order is undecided, since the lowest states are too close to rank with confidence."]}, "run_times": {"this_property": ["HSE06 single point with band energies (9 atoms, 3×3×3 k-mesh, bands at 5 k-points, spin-polarised): 41 s on 16 vCPUs (Intel Xeon).", "r²SCAN+U+rVV10 single point with independent-particle optics (9 atoms, 150 k-points, 75-point k-mesh for the optics, 91 bands, k·p interpolation between the k-points, spin-polarised): 60 s on 4 vCPUs (Intel Xeon).", "r²SCAN+U+rVV10 single point with independent-particle optics (9 atoms, 150 k-points, 1 k-point for the optics, 20 empty bands, spin-polarised): 76 s on 4 vCPUs (Intel Xeon).", "Together these used 20 vCPU-minutes."]}}